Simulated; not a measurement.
{"formula": "Cs2HgUCl6", "space_group": "P2_1/m", "property": "relaxed structure and formation energy", "method": {"name": "r²SCAN+rVV10", "program": "dft", "known_error": "On compounds of Pa to Cm in our tests, with or without rVV10, it missed over 50 measured formation enthalpies by 0.07 to 0.08 eV per atom and 147 volumes by 2.2% on average. Its competing phases and elements may have used any of our builds. Put on one zero, their energies agreed within 0.13 meV per atom in nine of ten, but about one magnetic run in fifty ended in another state."}, "notes": ["A learned potential took the relaxation's first steps, and DFT finished it. No distortion of lower symmetry was looked for, except any that an order of spins or orbitals brings, so the crystal may be unstable against one.", "The values with spin–orbit coupling rest on a further run, with no atom moved and the spins started along c. All the others leave it out. With Pa to Cm we haven't tested the coupling's effect on the formation energy against measurement, and it can differ much between functionals and between programs.", "The hull is built from a list of measured and predicted phases of these elements, in the same method. Most of those were relaxed by a learned potential and then loosely by DFT, which in a few left the potential's cell as it was.", "In our tests the cohesive energies of Th to Cm missed by up to 1 eV per atom.", "A label such as Cs1 counts that element's sites, in the structure's order.", "The formation energy is relative to bcc Cs, solid Hg, α-U and Cl₂ molecules.", "Our list of phases has no other structure of this formula, so none was compared.", "The moments on uranium are the spins alone, without the orbital moment, which opposes the spin and is usually as large or larger. The real moments on uranium, and their order, may be quite different, or they may vanish.", "Uranium has no stable isotope, so this crystal is radioactive.", "With spin–orbit coupling a gap in r²SCAN+rVV10 is usually too narrow, so it needn't be nearer the real one than the gap without.", "r²SCAN+rVV10 can choose the wrong magnetic order, or give one to a crystal that really has none."], "caution": "Some of these results are doubtful; see the notes after them.", "structure": {"cell": {"a": 8.955, "b": 7.288, "c": 11.357, "beta": 105.99}, "sites": [["Cs", "2e", 0.2007, 0.25, 0.0582], ["Cs", "2e", 0.2337, 0.25, 0.5489], ["Hg", "2e", 0.6305, 0.25, 0.1644], ["U", "2e", 0.8032, 0.25, 0.7041], ["Cl", "2e", 0.8037, 0.25, 0.9364], ["Cl", "2e", 0.8195, 0.25, 0.4768], ["Cl", "4f", 0.0238, 0.0009, 0.7568], ["Cl", "4f", 0.4089, 0.0057, 0.3359]], "relaxed_in": "r²SCAN+rVV10", "before_relaxation": {"source": "a calculated one from the Alexandria database", "space_group": "Pmmn", "origin_choice": 2, "cell": {"a": 7.653, "b": 11.602, "c": 10.7}, "sites": [["Cs", "4e", 0.25, 0.0235, 0.1674], ["Hg", "2a", 0.25, 0.25, 0.6445], ["U", "2b", 0.25, 0.75, 0.8348], ["Cl", "4e", 0.25, 0.5222, 0.8401], ["Cl", "4f", 0.0025, 0.25, 0.3293], ["Cl", "4f", 0.5129, 0.25, 0.9862]]}}, "values": {"formation_energy_eV_per_atom": -2.059, "energy_above_hull_meV_per_atom": 82, "cohesive_energy_eV_per_atom": 3.68, "band_gap_eV": 1.08, "gap_is_direct": false, "least_direct_gap_eV": 1.13, "density_g_per_cm3": 4.27, "volume_Å3_per_atom": 35.62, "magnetic_order": "ferromagnetic", "kind_of_order_is_decided_in_this_method": false, "net_moment_μB_per_formula_unit": 2.0, "formation_energy_with_spin_orbit_eV_per_atom": -2.051, "band_gap_with_spin_orbit_eV": 0.89, "dimensions_of_bonding": 3, "is_polar": false, "nearest_neighbours_Å": {"U–Cl": 2.61, "Hg–Cl": 3.36, "Cs–Cl": 3.44}, "neighbours": {"Cs1": "9 Cl at 3.44 to 3.81 Å and 1 Hg at 3.70 Å", "Cs2": "11 Cl at 3.57 to 4.04 Å", "Hg": "6 Cl at 3.36 to 3.61 Å and 1 Cs at 3.70 Å", "U": "6 Cl (2 at 2.61, 3 at 2.63 and 1 at 2.64 Å) [UCl₆ octahedron, angles 87 to 94°]", "Cl1, Cl2 and Cl4": "1 U at 2.61 to 2.64 Å, 1 Hg at 3.36 to 3.61 Å and 3 Cs at 3.44 to 3.68 Å", "Cl3": "1 U at 2.63 Å, 1 Hg at 3.49 Å and 4 Cs at 3.76 to 4.04 Å"}, "lowest_mixture_of_other_formulas": [{"formula": "Cs2UCl6", "space_group": "P-3m1", "share_of_atoms": 0.9, "formation_energy_eV_per_atom": -2.379, "structure_is_from": "the Materials Project"}, {"formula": "Hg", "share_of_atoms": 0.1}], "energy_above_that_mixture_meV_per_atom": 82}, "notes_on_the_results": {"notes": ["The crystal's relaxation began in space group Pmmn with 20 atoms in the primitive cell, and didn't keep that symmetry.", "Through its 6 Cl, Hg shares corners with 6 U. Through its 6 Cl, U shares corners with 6 Hg. That count leaves out Cs.", "A partly filled 5f shell has several states in r²SCAN, and a calculation can end in one that is up to 0.1 eV per atom above the lowest, with another gap and another ranking of the magnetic orders. An order of the 5f electrons can distort a crystal far more here than it really does: in our tests it strained a cubic one by 3.5%. In our tests against measurement, r²SCAN bound uranium's fluorides and chlorides too strongly, by 0.06 to 0.24 eV per atom, and most at its highest valences.", "The magnetic order is undecided, since an order that lay near or below parallel spins in rougher runs has no final run on this structure.", "The band gap is indirect, from the zone-boundary point k = (0.5, 0, −0.5) to the zone-boundary point k = (0.5, 0.5, −0.5). Both edges of the gap belong to the majority spin. The least direct gap within one spin lies at a point near k = (0.5, 0.41, −0.5). r²SCAN puts the filled 5f levels of uranium too high and the empty ones too low, so the real gap may be much wider than r²SCAN's, as it was by 1.5 to 2 eV in our tests of three dioxides. Here k is in the reciprocal axes of the conventional cell."]}, "run_times": {"relaxation_and_ground_state": ["The learned potential PET-OMat, first guess at the structure, which DFT may not use (20 atoms): 13 s on 4 vCPUs (Intel Xeon).", "r²SCAN+rVV10 single point, 4 runs (20 atoms, 12 k-points): from 25 s (light settings) to 74 s (spin-polarised) on 4 vCPUs (Intel Xeon), summing to 2.9 min.", "r²SCAN+rVV10 single point, 16 runs (spin-polarised): from 6 s (20 atoms, 16 k-points, light settings) to 65 s (40 atoms, 24 k-points, light settings) on 16 vCPUs, summing to 7.1 min.", "r²SCAN+rVV10 relaxation, 11 runs (spin-polarised): from 1.7 min (20 atoms, 12 k-points, 2 steps) to 96 min (40 atoms, 8 k-points, 31 steps) on 16 vCPUs, summing to 3.0 h.", "r²SCAN+rVV10 single point, 9 runs (spin-polarised, light settings): from 23 s (20 atoms, 45 k-points) to 2.9 min (40 atoms, 3×3×3 k-mesh) on 16 vCPUs, summing to 10 min.", "r²SCAN+rVV10 single point with band energies, 4 runs (20 atoms, spin-polarised): from 26 s (60 k-points, bands at 47 k-points) to 2.7 min (60 k-points, bands at 34 k-points) on 16 vCPUs, summing to 4.9 min.", "r²SCAN+rVV10+SOC single point with band energies, 2 runs (20 atoms, 12 k-points): 51 s (bands at 16 k-points) and 61 s (with a search for the band edges over many further k-points) on 16 vCPUs (Intel Xeon).", "Together these used 55 vCPU-hours."]}}